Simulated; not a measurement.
{"formula": "Ca3NiP4", "space_group": "Immm", "property": "orbital make-up of the electronic states", "method": {"name": "r²SCAN, with Löwdin's projections of the states", "program": "our DFT code", "known_error": "In our tests on 61 crystals, our DFT code and VASP agreed within 0.05 eV on a centre and 1 point on a share nine times in ten, but another choice of orbitals often changes a share by 10 to 60% of itself, and typically moves a centre by 0.1 eV, or by 0.3 for an early metal's d and 0.7 for a metal's p."}, "notes": ["Our DFT code projects the states on free atoms' orbitals, made orthogonal by Löwdin's method, and our own script averages over energy, so counts and shares are approximate.", "A shell's centre is the mean energy of the middle 80% of its filled states, over all its element's atoms, and its marks are the means around their 10% and 90% points. Its count includes its share of the bonds, so a formally empty shell has one too.", "Energies are from the Fermi level, and states are counted down to −12 eV, or −17 for P 3p. A shell may have gaps between its marks, so its centre is a mean and needn't be a level. Weight in a distant band can pull a mark far out, and the centre too.", "Densities of states are of both spins, and are converged to about 5%, except beside narrow peaks and in dips. Those at the Fermi level are averaged over about 0.1 eV, so beside a steep edge they take in its tail.", "The rest of the states lies in shells that aren't named, such as most elements' outer s, or in no orbital, as between the atoms. Most metals' empty p shells aren't projected on, so their neighbours' counts and shares take in part of that weight.", "The empty d shell of Ca is projected on for the shares, and not for the counts.", "The d shell of Ca is wide enough to take in part of the neighbours' states, so its weight at the Fermi level can be too high."], "structure": {"cell": {"a": 4.421, "b": 5.256, "c": 14.339}, "sites": [["Ca", "2a", 0, 0, 0], ["Ca", "4j", 0.5, 0, 0.3084], ["Ni", "2c", 0.5, 0.5, 0], ["P", "8l", 0, 0.2867, 0.383]], "relaxed_in": "r²SCAN", "starting_structure": "a calculated one from the Alexandria database"}, "values": {"filled_shells": {"Ni 3d": {"electrons_per_atom": 8.9, "centre_eV": -2.29, "lower_mark_eV": -4.3, "upper_mark_eV": -1.0}, "P 3p": {"electrons_per_atom": 4.2, "centre_eV": -3.43, "lower_mark_eV": -6.7, "upper_mark_eV": -1.2}}, "states_at_the_fermi_level_per_eV_per_atom": 0.23, "mean_states_per_eV_per_atom_in_ranges_from_the_fermi_level": {"−1.5 to 0 eV": 0.37, "−0.3 to 0 eV": 0.25, "0 to 0.3 eV": 0.22, "0 to 1.5 eV": 0.31}, "shares_at_the_fermi_level_percent": {"P 3p": 46, "Ni 3d": 27, "Ca 3d": 18, "the rest": 9}, "states_at_the_fermi_level_per_eV_per_atom_of_its_element": {"Ca 3d": 0.11, "Ni 3d": 0.5, "P 3p": 0.22}}, "ground_state": {"method": "r²SCAN", "program": "our DFT code", "energy_above_hull_meV_per_atom": 79, "magnetic_order": "none"}, "notes_on_the_results": {"notes": ["Within 1.5 eV of the Fermi level the density of states, per eV and atom and averaged over about 0.1 eV, is highest (0.73) at the lower end of that range. Within 1.5 eV of the Fermi level it is lowest (0.21) at +0.85 eV."]}, "run_times": {"this_property": ["Our DFT code, r²SCAN single point with density of states, 2 runs (8 atoms, 9×9×9 k-mesh, 16×16×16 k-mesh for the density of states): 16 to 31 s each on 16 vCPUs (AMD EPYC).", "Of these, the runs added for the analysis of the shells (methods run: r²SCAN) used 8.3 vCPU-minutes.", "Of these, the runs added for the analysis of the Fermi level (methods run: r²SCAN) used 4.3 vCPU-minutes.", "A calculation may also rest on runs that weren't added for it."]}}